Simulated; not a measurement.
{"formula": "BaScS2F", "space_group": "P4/mmm", "property": "effective masses", "method": {"name": "r²SCAN without spin–orbit coupling or phonons, as the bare bands' conductivity masses, averaged over each edge's carriers at 300 K", "program": "The DFT code and BoltzTraP2 26.3.1", "known_error": "In our tests against HSE06 with spin–orbit coupling, r²SCAN's mean masses were 8% off for the electrons of 12 semiconductors and 13% off for the holes of nine, which were mostly too light."}, "notes": ["A carrier's mass is the harmonic mean over directions.", "The distance to the next band is the least at one k-point, among the states within 0.1 eV of the edge.", "The remaining notes are on the crystal's structure and ground state.", "The gap in r²SCAN is typically 20 to 30% too narrow, by our tests."], "structure": {"cell": {"a": 5.106, "c": 4.153}, "sites": [["Ba", "1a", 0, 0, 0], ["Sc", "1d", 0.5, 0.5, 0.5], ["S", "2e", 0, 0.5, 0.5], ["F", "1c", 0.5, 0.5, 0]], "relaxed_in": "r²SCAN", "starting_structure": "a calculated one from the Alexandria database"}, "values": {"electron_mass_mₑ": 0.42, "electron_masses_by_direction_mₑ": {"in the ab plane": 0.29, "along c": 3.0}, "electron_density_of_states_mass_mₑ": 0.62, "effective_density_of_conduction_states_at_300_K_per_cm3": 1.2e+19, "conduction_bottom_at": "Γ", "distance_to_the_next_conduction_band_eV": 0.68, "hole_mass_mₑ": 0.6, "hole_masses_by_direction_mₑ": {"in the ab plane": 0.43, "along c": 2.9}, "hole_density_of_states_mass_mₑ": 0.75, "effective_density_of_valence_states_at_300_K_per_cm3": 1.6e+19, "valence_top_at": "A", "distance_to_the_next_valence_band_eV": 1.18}, "ground_state": {"method": "r²SCAN", "program": "dft", "energy_above_hull_meV_per_atom": 0, "magnetic_order": "none"}, "run_times": {"this_property": ["r²SCAN single point with band energies, 6 runs (5 atoms, 96 k-points): from 7 s (bands at 60 k-points) to 10 s (bands at 320 k-points) on 4 vCPUs (AMD EPYC), summing to 50 s.", "BoltzTraP2, band interpolation and Boltzmann transport (5 atoms, 4 bands, 540 irreducible k-points): 19 s on 4 vCPUs (AMD EPYC).", "Together these used 4.6 vCPU-minutes."]}}